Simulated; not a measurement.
{"formula": "C9H11ClFNPd", "space_group": "P-1", "property": "refractive index and optical absorption", "method": {"name": "r²SCAN+rVV10 by independent particles, moved to HSE06's gap, without excitons, local fields, phonons or spin–orbit coupling", "program": "dft", "known_error": "In our tests on three crystals of molecules or rare-gas atoms the refractive index was 6 to 9% too high, partly because their relaxed cells are denser than the measured ones."}, "notes": ["If this gap lies between the filled and the empty d levels of Pd, excitations within that shell can absorb light far below it.", "The onsets rest on HSE06's gap, which is too narrow in such crystals, and leave out excitons, which lower a real edge and so take back much of that error, or reverse it. In our two tests, that gap lay 0.3 and 0.4 eV above the measured edge of absorption.", "Coordinates of k are in the reciprocal axes of the conventional cell.", "The remaining notes are on the crystal's structure and ground state.", "In a crystal of molecules, the gap in r²SCAN+rVV10 was typically 35 to 45% narrower than by G₀W₀ in our tests."], "caution": "Some of these results are doubtful; see the notes after them.", "values": {"refractive_index_at_long_wavelengths": 1.81, "electronic_permittivity": 3.26, "refractive_index_at_589_nm": 1.85, "refractive_index_at_589_nm_by_polarisation": {"at 40° from a": 1.63, "at 16° from b": 1.91, "at 34° from c": 1.99}, "birefringence_at_long_wavelengths": 0.325, "birefringence_at_589_nm": 0.363, "abbe_number": 26, "onset_of_direct_absorption_at_1_per_μm_eV": 4.29, "onset_above_band_gap_eV": 0.1, "onset_of_direct_absorption_at_10_per_μm_eV": 4.95, "direct_absorption_at_589_nm_per_μm": 0, "efficiency_of_an_ideal_solar_cell_0.5_μm_thick_by_direct_absorption_percent": 0.0}, "structure": {"cell": {"a": 6.991, "b": 7.883, "c": 9.474, "alpha": 70.8, "beta": 72, "gamma": 80.54}, "sites": [["N", "2i", 0.2297, 0.3038, 0.3305], ["H", "2i", -0.0079, 0.3066, 0.5315], ["H", "2i", 0.043, 0.532, 0.6423], ["H", "2i", 0.0729, 0.7636, 0.6074], ["H", "2i", 0.1528, 0.2836, 0.1362], ["H", "2i", 0.1593, 0.5646, 0.8906], ["H", "2i", 0.2148, 0.0269, 0.3678], ["H", "2i", 0.2486, 0.0674, 0.9348], ["H", "2i", 0.2707, 0.0812, 0.5182], ["H", "2i", 0.3598, 0.9051, 0.1735], ["H", "2i", 0.4127, 0.2881, 0.1134], ["H", "2i", 0.4585, 0.0935, 0.3397], ["Pd", "2i", 0.384, 0.487, 0.3622], ["C", "2i", 0.0126, 0.3306, 0.4078], ["C", "2i", 0.1975, 0.8231, 0.9047], ["C", "2i", 0.1991, 0.637, 0.9559], ["C", "2i", 0.2519, 0.9218, 0.9809], ["C", "2i", 0.2559, 0.547, 0.0917], ["C", "2i", 0.2633, 0.3474, 0.1593], ["C", "2i", 0.2983, 0.1144, 0.3932], ["C", "2i", 0.3127, 0.8291, 0.1149], ["C", "2i", 0.3158, 0.6418, 0.1716], ["Cl", "2i", 0.4444, 0.2979, 0.6125], ["F", "2i", 0.1391, 0.9125, 0.7738]], "relaxed_in": "r²SCAN+rVV10", "starting_structure": "a measured one from the Crystallography Open Database"}, "ground_state": {"method": "r²SCAN+rVV10", "program": "dft", "energy_above_hull_meV_per_atom": 219, "magnetic_order": "none"}, "notes_on_the_results": {"notes": ["Every transition is moved up by 1.19 eV, which makes the least direct gap 4.23 eV, as in HSE06. The band gap in HSE06 is 4.19 eV, and without phonons nothing is absorbed between the two.", "The transition across r²SCAN+rVV10's least direct gap, at a point near k = (0.24, 0.16, −0.09), is forbidden or nearly so: its Kane energy 2|p|²/m is under 0.01 eV. The first transition at that point whose mean Kane energy is 1 eV or more lies 1.46 eV higher.", "Some polarisation reaches 1 per μm at 4.27 eV, and at 4.52 eV all of them do, a spread of 0.25 eV. The first polarisation lies at 46° from b and the last at 33° from a, 89° apart.", "Up to 11 eV, the mean ε₂, smoothed by 0.1 eV, has 5 peaks, of which the lowest in energy and the most prominent are 0.55 at 4.4 eV, 3.8 at 6.1 eV, 6.4 at 6.6 eV and 1.4 at 7.7 eV.", "Spin–orbit coupling, which is left out, narrows the band gap by 0.05 eV, and may move the onsets by as much."]}, "run_times": {"this_property": ["HSE06 single point with band energies (48 atoms, 12 k-points, bands at 8 k-points): 41 s on 16 vCPUs (Intel Xeon).", "r²SCAN+rVV10 single point with independent-particle optics (48 atoms, 45 k-points, 209 bands, k·p interpolation between the k-points): 41 s on 16 vCPUs (AMD EPYC).", "r²SCAN+rVV10 single point with independent-particle optics (48 atoms, 45 k-points, 1 k-point for the optics, 77 empty bands): 23 s on 16 vCPUs (AMD EPYC).", "Together these used 28 vCPU-minutes."]}}